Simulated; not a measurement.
{"formula": "Ta2W5Mo", "space_group": "Pbam", "property": "Bader charges", "method": {"name": "r²SCAN, with Bader's analysis of the density", "program": "our DFT code", "known_error": "In our tests on over 100 crystals, our DFT code's and VASP's mean charges of an element differed by 0.01 e in the median, and by about 0.3 e at most, in perchlorates, where our DFT code's match a calculation with all the electrons."}, "notes": ["Sites are numbered by element in the order of the structure's list, and are given only where an element's atoms differ by 0.05 e or more.", "A Bader charge is not an oxidation state: in a salt it's usually smaller, and in an alloy it also counts how the atoms share the space.", "Our own script averages the atoms' charges, and gives any maximum of the density on a bond between two like atoms of a non-metal or metalloid to those atoms.", "Electrons between the atoms, as in an electride, count as an atom's unless the density has a maximum there.", "The values leave out spin–orbit coupling."], "values": {"mean_charges_e": {"Ta": 0.77, "W": -0.27, "Mo": -0.17}, "charges_of_unlike_sites_e": {"W1": -0.38, "W2": -0.14, "W3": -0.35}, "mean_basin_volumes_Å3": {"Ta": 14.2, "W": 17.2, "Mo": 16.1}}, "structure": {"cell": {"a": 6.391, "b": 12.768, "c": 3.193}, "sites": [["Ta", "4g", 0.2474, 0.3757, 0], ["W", "2b", 0, 0, 0.5], ["W", "4g", 0.2488, 0.1252, 0], ["W", "4h", 0.002, 0.7505, 0.5], ["Mo", "2d", 0, 0.5, 0.5]], "relaxed_in": "r²SCAN", "starting_structure": "a calculated one from the Alexandria database"}, "ground_state": {"method": "r²SCAN", "program": "our DFT code", "energy_above_hull_meV_per_atom": 13, "magnetic_order": "none"}, "run_times": {"this_property": ["Our DFT code, r²SCAN single point with Bader charges (16 atoms, 360 k-points): 45 s on 16 vCPUs (Intel Xeon)."]}}